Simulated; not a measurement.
{"formula": "TlPdPuS3", "space_group": "Cmcm", "property": "electric field gradients and quadrupole couplings", "method": {"name": "r²SCAN", "program": "dft", "known_error": "In our tests on 74 crystals, none a known magnet or with a U, 83 quadrupole couplings lay typically 10% from the measured ones, but small ones can be far off, and in four salts with nearly degenerate d orbitals Fe's Mössbauer splittings were mostly 1.6 to 3 times too large."}, "notes": ["The gradients are for atoms at rest. Vzz is the tensor's principal value of largest size. A coupling is the size of eQVzz/h, for the isotope's tabulated quadrupole moment Q (Stone, IAEA, INDC(NDS)-0833, 2021). A site's number counts its element's sites in the structure's order.", "Spin–orbit coupling is left out, which can move the gradients at and beside Tl and Pu. In our tests it moved some heavy elements' by next to nothing, and Bi's in Bi₂Se₃ by over half.", "We haven't compared a gradient at Tl with measurement, so the known error doesn't cover it.", "The gradients are those of the magnetic state, whose order, uneven filling of the orbitals or slight distortion can give a site a gradient or an asymmetry that the structure's symmetry forbids. Where it makes a site's atoms differ, the largest is given. An NQR line leaves out the hyperfine field of that order, which would split it.", "The remaining notes are on the crystal's structure and ground state.", "A partly filled 5f shell has several states in r²SCAN, and a calculation can end in one that is up to 0.1 eV per atom above the lowest, with another gap and another ranking of the magnetic orders.", "r²SCAN puts the filled 5f levels of plutonium too high and the empty ones too low, which can close a gap.", "r²SCAN can give a metal moments that are too large, or that the real one lacks, and can choose the wrong order."], "caution": "Some of these results are doubtful; see the notes after them.", "values": {"sites": {"Tl": {"Vzz_1e21_V_per_m2": -9.13, "asymmetry": 0.68}, "Pd": {"Vzz_1e21_V_per_m2": null}, "Pu": {"Vzz_1e21_V_per_m2": null}, "S1": {"Vzz_1e21_V_per_m2": -7.57, "asymmetry": 0.17, "Vzz_axis": "along c", "isotope": "33S", "quadrupole_coupling_size_MHz": 12.7, "highest_NQR_line_MHz": 6.38}, "S2": {"Vzz_1e21_V_per_m2": 8.37, "asymmetry": 0.18, "Vzz_axis": "towards a neighbouring Pd", "isotope": "33S", "quadrupole_coupling_size_MHz": 14.1, "highest_NQR_line_MHz": 7.06}}}, "structure": {"cell": {"a": 4.057, "b": 13.28, "c": 10.421}, "sites": [["Tl", "4c", 0, 0.26, 0.25], ["Pd", "4c", 0, 0.5729, 0.25], ["Pu", "4a", 0, 0, 0], ["S", "4c", 0, 0.9575, 0.25], ["S", "8f", 0, 0.3699, 0.5332]], "relaxed_in": "r²SCAN", "starting_structure": "a calculated one from the Alexandria database"}, "ground_state": {"method": "r²SCAN", "program": "dft", "energy_above_hull_meV_per_atom": 77, "magnetic_order": "antiferromagnetic"}, "notes_on_the_results": {"notes": ["In 10²¹ V/m², Vzz comes out as +2.76 (asymmetry 0.70) at Pd. That isn't given as a value, since it's what is left of large parts that cancel, on which our codes have disagreed.", "In 10²¹ V/m², Vzz comes out as +25.4 (asymmetry 0.50) at Pu. That isn't given as a value, since the f shell may be partly filled, and this calculation can't be relied on for which of its orbitals are filled.", "By Löwdin's projections, S1's p orbital along the axis of Vzz holds 1.54 electrons, and the two across it 1.45 each on average; S2's p orbital along the axis of Vzz holds 1.40 electrons, and the two across it 1.53 each on average. These counts move charge from anions to cations, so they compare only between sites with like neighbours, and to about 0.03 electron. In our tests an imbalance of under 0.2 electron followed the gradient poorly.", "At Tl, a coarser mesh of k-points may change the gradient by up to a quarter, or by 0.04 × 10²¹ V/m² where it is small.", "The remaining notes are on the crystal's structure and ground state.", "The ground state's moments on plutonium are the spins alone, without the orbital moments that spin–orbit coupling brings. The real moments on plutonium, and their order, may be quite different, or they may vanish.", "Spin–orbit coupling takes the ground state's density of states at the Fermi level from 0.21 to 0.28 per eV per atom."]}, "run_times": {"this_property": ["r²SCAN single point with electric field gradients, 2 runs (24 atoms, spin-polarised): 84 s (162 k-points) and 3.0 min (360 k-points) on 16 vCPUs (Intel Xeon).", "r²SCAN single point (24 atoms, 162 k-points, spin-polarised): 2.4 min on 16 vCPUs (Intel Xeon).", "Together these used 1.8 vCPU-hours."]}}